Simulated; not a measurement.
{"formula": "BaGd2ZnO5", "space_group": "Pnma", "property": "relaxed structure and ground state", "method": {"name": "RPBE", "program": "dft", "in_general": "The crystal is relaxed with density functional theory in a plane-wave PAW code, using RPBE, a GGA functional, with spin. DFT starts from a learned potential's guess (PET-MAD or PET-OMat) where that lies near the starting structure, and from the starting structure too where the guess goes far. A few collinear magnetic orders are tried wherever a moment survives, and the relaxation keeps the starting symmetry unless such an order lowers it. All this is at 0 K, for perfectly ordered crystals, without zero-point energy, spin–orbit coupling, a Hubbard U or long-range dispersion forces."}, "structure": {"cell": {"a": 12.677, "b": 5.862, "c": 7.309}, "sites": [["Ba", "4c", 0.1012, 0.25, 0.0767], ["Gd", "4c", 0.2082, 0.25, 0.6158], ["Gd", "4c", 0.4257, 0.25, 0.8975], ["Zn", "4c", 0.351, 0.25, 0.3072], ["O", "4c", 0.402, 0.25, 0.5684], ["O", "8d", 0.0666, 0.5032, 0.663], ["O", "8d", 0.2242, 0.0025, 0.3528]], "relaxed_in": "RPBE", "starting_structure": "a measured one from the Crystallography Open Database", "before_relaxation": {"space_group": "Pnma", "cell": {"a": 12.497, "b": 5.776, "c": 7.16}, "sites": [["Ba", "4c", 0.0994, 0.25, 0.0758], ["Gd", "4c", 0.2075, 0.25, 0.6194], ["Gd", "4c", 0.4253, 0.25, 0.898], ["Zn", "4c", 0.351, 0.25, 0.3095], ["O", "4c", 0.3993, 0.25, 0.5745], ["O", "8d", 0.0684, 0.5058, 0.6685], ["O", "8d", 0.2219, 0.0032, 0.3558]]}}, "values": {"volume_Å3_per_atom": 15.09, "density_g_per_cm3": 7.3, "formation_energy_eV_per_atom": -2.633, "band_gap_eV": 2.68, "least_direct_gap_eV": 2.76, "magnetic_order": "ferrimagnetic", "net_spin_moment_μB_per_formula_unit": 0.0, "largest_atomic_spin_moment_μB": 6.82}, "measured": ["Measured at an unlisted temperature: a = 12.497 Å, b = 5.776 Å and c = 7.160 Å (Nakamura et al., Journal of the Ceramic Society of Japan 126, 292, 2018; COD 1549362). The relaxed volume is 5.1% larger. In the measured cell, the relaxed fractional coordinates put every atom within 0.06 Å of its measured place."], "notes_on_the_results": {"notes": ["Relaxed BaGd₂ZnO₅: space group Pnma, 36 atoms in the primitive cell, 15.09 Å³ per atom, 7.30 g/cm³", "Neighbours: Ba has 11 O at 2.74 to 3.40 Å and 1 Zn at 3.28 Å. Gd1 and Gd2 have 7 O at 2.35 to 2.48 Å and 1 Zn at 2.89 to 3.14 Å. Zn has 5 O (1 at 2.02, 2 at 2.07 and 2 at 2.19 Å) and 2 Gd at 2.89 and 3.14 Å [ZnO₅ square pyramid]. O1 has 1 Zn at 2.02 Å, 2 Gd at 2.42 and 2.48 Å and 3 Ba (1 at 2.74 and 2 at 2.93 Å). O2 and O3 have 1 Zn at 2.07 to 2.19 Å, 3 Gd at 2.35 to 2.43 Å and 2 Ba at 2.93 to 3.40 Å. The shortest Gd–Gd distance is 3.44 Å and Ba–Gd 3.63 Å.", "Formation energy: −2.633 eV per atom, from bcc Ba (space group Im-3m), ferromagnetic hcp Gd (space group P6_3/mmc), hcp Zn (space group P6_3/mmc) and O₂ molecules.", "Magnetism: ferrimagnetic, with no net moment. Its opposed Gd moments are equal, as in an antiferromagnet, and it counts as ferrimagnetic only because no symmetry relates their sites. Spins are opposed in all of the Gd1–Gd2 pairs at 3.44 Å and in all at 3.58 Å. The pairs that O bridges at over 140° are Gd–O–Gd at 4.80 Å (164°), all parallel. The moments within atomic spheres, whose radii are about 0.4 of each atom's shortest bond and so grow with it, are Gd1 6.81, Gd2 −6.82 μB.", "This is the lowest state found from 52 collinear starts. On the structure relaxed from parallel spins, rougher runs with fewer k-points give the states these energies in meV per Gd, by the share of pairs that are opposed: this order (all of Gd1–Gd2 at 3.44 Å, all at 3.58 Å, all at 3.74 Å, none of Gd1–Gd1 at 4.80 Å and all of Gd1–Gd2 at 5.93 Å), −4.4; all of Gd1–Gd2 at 3.44 Å, all at 3.58 Å, half at 3.74 Å, half of Gd1–Gd1 at 4.80 Å and all of Gd1–Gd2 at 5.93 Å, −4.2; all of Gd1–Gd2 at 3.44 Å, all at 3.58 Å, half at 3.74 Å, half of Gd1–Gd1 at 4.80 Å and none of Gd1–Gd2 at 5.93 Å, −4.1; all of Gd1–Gd2 at 3.44 Å, all at 3.58 Å, none at 3.74 Å, all of Gd1–Gd1 at 4.80 Å and all of Gd1–Gd2 at 5.93 Å, −3.8; parallel, 0. With the full k-points, and relaxed only where that promised a gain, this state lies 4.4 meV per Gd below parallel spins. This order promised next to none, so its structure is the one to which the parallel start relaxed. The list leaves out further states, from −4.1 up.", "Band gap (RPBE): 2.68 eV, from the top of the valence bands at Γ in the spin of the negative moments to the bottom of the conduction bands at Γ in the other. The least direct gap within one spin is 2.76 eV, at Γ."]}, "run_times": {"this_calculation": ["The learned potential PET-OMat, first guess at the structure, which DFT may not use (36 atoms): 7 s on 4 vCPUs (AMD EPYC).", "RPBE single point, 46 runs (36 atoms, spin-polarised): from 17 s (12 k-points, light settings) to 62 s (16 k-points) on 4 vCPUs (AMD EPYC), summing to 24 min.", "RPBE single point, 11 runs (spin-polarised): from 11 s (72 atoms, 8 k-points, light settings) to 60 s (36 atoms, 105 k-points) on 16 vCPUs, summing to 4.7 min.", "RPBE relaxation (36 atoms, 16 k-points, spin-polarised, 7 steps): 24 s on 16 vCPUs (AMD EPYC).", "RPBE single point with band energies, 4 runs (36 atoms, 105 k-points, spin-polarised): from 28 s (bands at 16 k-points) to 2.5 min (bands at 58 k-points) on 16 vCPUs, summing to 5.8 min.", "Together these used 4.5 vCPU-hours."]}}